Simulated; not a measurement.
{"formula": "YCu2", "space_group": "Imma", "property": "a structure, formation energy and energy above competing phases from up to four learned potentials", "method": {"name": "a look by learned potentials, starting from the crystal as relaxed in r²SCAN", "program": "UPET 0.3.1; MACE 0.3.16; ASE 3.30", "run_in": "the learned potential PET-MAD", "as_run": ["Learned potentials relaxed the crystal again, with its symmetry kept, so the structure and all values here come from their relaxations and not from DFT's. They give no moments and no gap. This is PET-MAD's structure."], "in_general": "Up to four learned potentials, and not DFT, relax the crystal, its elements and its likeliest competing phases: PET-MAD 1.6 and PET-OMATPES, which learned r²SCAN, and PET-OMat and MACE-MPA-0, which learned PBE. The first that suits it gives the values. None has dispersion or tells magnetic orders apart. For nine in ten dense, nonmagnetic crystals, volume was within 1% of r²SCAN's, and energy above competing phases within 25 meV per atom. ASE relaxes each structure, and our own scripts compare their energies. A gas is taken as a solid, with a fixed correction to r²SCAN's gas in the potentials that learned that functional."}, "notes": ["potential | learned from | space group | volume (Å³ per atom) | formation energy (eV per atom) | height above the lowest mixture (meV per atom) | height above the formula's lowest other listed structure (meV per atom)", "Fixed settings of the potentials' relaxations of a crystal and its competing phases, unless a run says otherwise: BFGS moves the atoms and the cell together, in steps of up to 0.15 Å, until the forces are under 0.003 eV/Å or ten energies in a row lie within 0.04 meV per atom. It stops after 300 steps, or fewer in a cell of over 20 atoms, and has then settled only if its energy moved by under 2 meV per atom in the last fifth of those steps."], "values": {"volume_in_a_learned_potential_at_its_own_relaxed_structure_in_Å³_per_atom": 17.55, "formation_energy_in_a_learned_potential_at_its_own_relaxed_structures_in_eV_per_atom": -0.254, "energy_above_competing_phases_in_a_learned_potential_at_its_own_relaxed_structures_in_meV_per_atom": -16}, "structure": {"cell": {"a": 4.259, "b": 6.858, "c": 7.253}, "sites": [["Y", "4e", 0, 0.25, 0.0427], ["Cu", "8h", 0, 0.052, 0.6651]], "relaxed_in": "r²SCAN", "starting_structure": "a measured one from the Crystallography Open Database"}, "notes_on_the_results": {"notes": ["Learned potentials relaxed the crystal again, with its symmetry kept, so the structure and all values here come from their relaxations and not from DFT's. They give no moments and no gap. This is PET-MAD's structure.", "Relaxed YCu₂: space group Imma, 6 atoms in the primitive cell, 17.55 Å³ per atom, 6.81 g/cm³", "{\"group\": \"Imma\", \"cell\": {\"a\": 4.316, \"b\": 6.827, \"c\": 7.148}, \"sites\": [[\"Y\", \"4e\", 0, 0.25, 0.0458], [\"Cu\", \"8h\", 0, 0.0581, 0.6646]]}", "Neighbours: Y has 12 Cu at 2.94 to 3.13 Å and 4 Y (2 at 3.48 and 2 at 3.63 Å). Cu has 4 Cu (3 at 2.48 and 1 at 2.62 Å) and 6 Y at 2.94 to 3.13 Å.", "PET-MAD | r²SCAN | Imma | 17.55 | −0.254 | −16 | −19", "PET-OMATPES | r²SCAN | Imma | 17.63 | −0.258 | −22 | −10", "PET-OMat | PBE | Imma | 17.88 | −0.277 | −25 | −12", "MACE-MPA-0 | PBE | Imma | 18.21 | −0.271 | −22 | −15", "Each potential's energies are on its own scale. It relaxed the elements too, and the listed phases that were likeliest to compete: 13 compounds of other formulas and one other structure of this formula. In PET-MAD the energy above these competing phases is −16 meV per atom, which is the height above the mixture.", "In PET-MAD, PET-OMATPES and PET-OMat, the lowest mixture is 80% Y₃Cu₅ (from OQMD, space group Cmcm) and 20% YCu₅ (from the Materials Project, space group P6/mmm), by atoms. In MACE-MPA-0, it is 75% Y₃Cu₅ (from OQMD, space group Cmcm) and 25% Y₆Cu₂₃ (structure by analogy, space group Fm-3m), by atoms. In each potential, the formula's lowest other listed structure is YCu₂ (structure by analogy, space group P6/mmm).", "Relaxing the crystal took 20 steps in PET-MAD, 15 steps in PET-OMATPES (from PET-MAD's result), 13 steps in PET-OMat and 15 steps in MACE-MPA-0."]}, "run_times": {"this_calculation": ["The learned potentials MACE-MPA-0, PET-MAD, PET-OMat and PET-OMATPES, relaxation in each, 19 runs: from 16 s (6 atoms) to 68 s (28 atoms) on 4 vCPUs, summing to 11 min."]}}